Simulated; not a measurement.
{"formula": "Sc2BiP", "space_group": "P6_3/mmc", "property": "relaxed structure and formation energy", "method": {"name": "r²SCAN", "program": "dft", "known_error": "On compounds other than oxides and halides in our tests, it missed measured formation enthalpies by 0.06 eV per atom and volumes by 1.6% on average. Its competing phases and elements may have used any of our builds. Put on one zero, their energies agreed within 0.13 meV per atom in nine of ten, but about one magnetic run in fifty ended in another state."}, "notes": ["A learned potential took the relaxation's first steps, and DFT finished it. No distortion of lower symmetry was looked for, except any that an order of spins or orbitals brings, so the crystal may be unstable against one.", "The values with spin–orbit coupling rest on a further run, with no atom moved. All the others leave it out.", "The hull is built from a list of measured and predicted phases of these elements, in the same method. Most of those were relaxed by a learned potential and then loosely by DFT, which in a few left the potential's cell as it was.", "In our tests the cohesive energies of 22 transition metals missed by 0.4 eV per atom on average, and a compound carries its elements' errors in proportion.", "Without spin–orbit coupling, which lowers free atoms of Tl, Pb, Bi and Po, the cohesive energy is too high.", "The states at the Fermi level are averaged over about 0.1 eV.", "The formation energy is relative to hcp Sc (ferromagnetic in r²SCAN, unlike the real metal; the moments lower that metal by about 40 meV per Sc atom), rhombohedral Bi and black P (measured enthalpies usually start from red P or else from white P, which lies higher).", "Our list of phases has no other structure of this formula, so none was compared."], "values": {"formation_energy_eV_per_atom": -1.24, "energy_above_hull_meV_per_atom": 31, "cohesive_energy_eV_per_atom": 4.67, "band_gap_eV": 0.0, "states_at_fermi_level_per_eV_per_atom": 0.44, "unenhanced_sommerfeld_coefficient_mJ_per_K2_per_mol_of_atoms": 1.04, "density_g_per_cm3": 6.05, "volume_Å3_per_atom": 22.63, "magnetic_order": "none", "formation_energy_with_spin_orbit_eV_per_atom": -1.235, "band_gap_with_spin_orbit_eV": 0.0, "states_at_fermi_level_with_spin_orbit_per_eV_per_atom": 0.49, "dimensions_of_bonding": 3, "is_polar": false, "nearest_neighbours_Å": {"Sc–P": 2.68, "Sc–Bi": 3.0}, "neighbours": {"Sc": "3 P at 2.68 Å, 3 Bi at 3.00 Å and 3 Sc at 3.65 Å", "Bi": "6 Sc at 3.00 Å [trigonal prism]", "P": "6 Sc at 2.68 Å [PSc₆ octahedron, angles 86 to 94°]"}, "shortest_distances_of_other_pairs_Å": {"Bi–Bi": 3.93}, "lowest_mixture_of_other_formulas": [{"formula": "ScBi", "space_group": "P6_3/mmc", "share_of_atoms": 0.5, "formation_energy_eV_per_atom": -0.85, "structure_is_from": "our own calculations"}, {"formula": "ScP", "space_group": "Fm-3m", "share_of_atoms": 0.5, "formation_energy_eV_per_atom": -1.693, "structure_is_from": "the Materials Project"}], "energy_above_that_mixture_meV_per_atom": 31}, "structure": {"cell": {"a": 3.927, "c": 13.556}, "sites": [["Sc", "4f", "1/3", "2/3", 0.6053], ["Bi", "2c", "1/3", "2/3", 0.25], ["P", "2a", 0, 0, 0]], "relaxed_in": "r²SCAN", "before_relaxation": {"source": "a calculated one, made by putting other elements into a structure from the Materials Project or the Crystallography Open Database and relaxing it with the learned potential PET-OMat", "space_group": "P6_3/mmc", "cell": {"a": 3.831, "c": 14.17}, "sites": [["Sc", "4f", "1/3", "2/3", 0.5992], ["Bi", "2c", "1/3", "2/3", 0.25], ["P", "2a", 0, 0, 0]]}}, "notes_on_the_results": {"notes": ["Through its 3 P, Sc shares edges with 3 Sc, and corners with 9 Sc (Sc–P–Sc 94 to 180°). That count leaves out Bi.", "No lower state came from starting with parallel spins."]}, "run_times": {"relaxation_and_ground_state": ["The learned potential PET-MAD, first guess at the structure, which DFT may not use (8 atoms): 15 s on 4 vCPUs (AMD EPYC).", "r²SCAN single point, 5 runs (8 atoms): from 7 s (243 k-points, spin-polarised, light settings) to 17 s (243 k-points, light settings) on 4 vCPUs, summing to 65 s.", "r²SCAN relaxation (8 atoms, 300 k-points, 6 steps): 43 s on 4 vCPUs (AMD EPYC 7R43).", "r²SCAN single point with band energies (8 atoms, 300 k-points, bands at 123 k-points): 19 s on 4 vCPUs (AMD EPYC).", "r²SCAN single point with density of states (8 atoms, 192 k-points, 1,536-point k-mesh for the density of states): 11 s on 4 vCPUs (AMD EPYC).", "r²SCAN+SOC single point with density of states (8 atoms, 192 k-points, 1,536-point k-mesh for the density of states): 16 s on 16 vCPUs (AMD EPYC).", "Together these used 14 vCPU-minutes."]}}